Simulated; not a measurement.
{"formula": "BaLaBi2S6", "space_group": "P2_1/c", "property": "orbital make-up of the electronic states", "method": {"name": "r²SCAN+rVV10, with Löwdin's projections of the states", "program": "our DFT code", "known_error": "In our tests on 61 crystals, our DFT code and VASP agreed within 0.05 eV on a centre and 1 point on a share nine times in ten, but another choice of orbitals often changes a share by 10 to 60% of itself, and typically moves a centre by 0.1 eV, or by 0.3 for an early metal's d and 0.7 for a metal's p."}, "notes": ["Our DFT code projects the states on free atoms' orbitals, made orthogonal by Löwdin's method, and our own script averages over energy, so counts and shares are approximate.", "A shell's centre is the mean energy of the middle 80% of its filled states, over all its element's atoms, and its marks are the means around their 10% and 90% points. Its count includes its share of the bonds, so a formally empty shell has one too.", "Energies are from the valence-band top, and states are counted down to −12 eV, or −17 for Ba 5p, La 5d, Bi 6s, Bi 6p and S 3p. A shell may have gaps between its marks, so its centre is a mean and needn't be a level. Weight in a distant band can pull a mark far out, and the centre too.", "The shares of the highest filled and the lowest empty state are means over any states that are degenerate with them. Those within 0.3 eV can differ, since a flatter band nearby can outweigh that state.", "The rest of the states lies in shells that aren't named, such as most elements' outer s, or in no orbital, as between the atoms. Most metals' empty p shells aren't projected on, so their neighbours' counts and shares take in part of that weight.", "The empty d shell of Ba is projected on for the shares, and not for the counts.", "The d shells of Ba and La are wide enough to take in part of the neighbours' states, so their weight in the filled states can be too high.", "The f shell of La is empty in the free atom, so its count is mixed in from other states, and its weight in the filled states depends much on the projection.", "These states are calculated without spin–orbit coupling, which would split Ba 5p and Bi 6p.", "The remaining notes are on the crystal's structure and ground state.", "Without spin–orbit coupling, the gap in r²SCAN+rVV10 of a compound of Pb, Bi or Po can be far wider than the real one, as it is in PbTe and Bi₂Te₃.", "With spin–orbit coupling a gap in r²SCAN+rVV10 is usually too narrow, so it needn't be nearer the real one than the gap without."], "caution": "The crystal's structure or ground state is in some doubt; see the notes after the results.", "values": {"filled_shells": {"Ba 5p": {"electrons_per_atom": 6.0, "centre_eV": -12.95, "lower_mark_eV": -13.7, "upper_mark_eV": -12.1}, "La 5d": {"electrons_per_atom": 1.7, "centre_eV": null, "lower_mark_eV": null, "upper_mark_eV": -1.7}, "La 4f": {"electrons_per_atom": 0.2, "centre_eV": -2.05, "lower_mark_eV": -4.2, "upper_mark_eV": -0.7}, "Bi 6s": {"electrons_per_atom": 1.9, "centre_eV": -10.54, "lower_mark_eV": -14.1, "upper_mark_eV": -3.6}, "Bi 6p": {"electrons_per_atom": 2.2, "centre_eV": null, "lower_mark_eV": null, "upper_mark_eV": -2.3}, "S 3p": {"electrons_per_atom": 4.8, "centre_eV": -2.75, "lower_mark_eV": -5.2, "upper_mark_eV": -1.3}}, "shares_within_0.3_eV_of_the_valence_band_top_percent": {"S 3p": 82, "Bi 6p": 5, "La 5d": 4, "La 4f": 3, "Bi 6s": 2, "Ba 5d": 1, "the rest": 3}, "shares_within_0.3_eV_of_the_conduction_band_bottom_percent": {"Bi 6p": 58, "S 3p": 18, "Ba 5d": 4, "La 5d": 2, "Bi 6s": 1, "the rest": 16}, "shares_of_the_highest_filled_state_percent": {"S 3p": 84, "La 5d": 4, "Bi 6p": 4, "La 4f": 3, "Bi 6s": 2, "Ba 5d": 1, "the rest": 3}, "shares_of_the_lowest_empty_state_percent": {"Bi 6p": 57, "S 3p": 17, "Ba 5d": 4, "Bi 6s": 1, "La 5d": 1, "La 4f": 1, "the rest": 18}}, "structure": {"cell": {"a": 4.195, "b": 14.813, "c": 16.474, "beta": 92.64}, "sites": [["Ba", "4e", 0.2454, 0.2116, 0.3301], ["La", "4e", 0.2045, 0.1265, 0.5938], ["Bi", "4e", 0.2387, 0.6265, 0.47], ["Bi", "4e", 0.2597, 0.5207, 0.7003], ["S", "4e", 0.1811, 0.5383, 0.2029], ["S", "4e", 0.205, 0.084, 0.9104], ["S", "4e", 0.2504, 0.1689, 0.1311], ["S", "4e", 0.266, 0.7086, 0.0201], ["S", "4e", 0.2759, 0.6731, 0.7812], ["S", "4e", 0.3411, 0.0123, 0.4495]], "relaxed_in": "r²SCAN+rVV10", "starting_structure": "a calculated one from the Materials Project"}, "ground_state": {"method": "r²SCAN+rVV10", "program": "our DFT code", "energy_above_hull_meV_per_atom": 0, "magnetic_order": "none"}, "notes_on_the_results": {"notes": ["Part of La 5d lies far down, among the s bands, which pull its lower mark down to −12.7 eV, and can pull its centre too, which comes out at −4.15 eV, so neither is given as a value.", "Part of Bi 6p lies far down, among the s bands, which pull its lower mark down to −12.6 eV, and can pull its centre too, which comes out at −4.81 eV, so neither is given as a value.", "The highest energy at which Ba 5p holds most of the states is −12.73 eV, with no empty range between that and the next filled states.", "The remaining notes are on the crystal's structure and ground state.", "The ground state's band edges weren't searched for again with spin–orbit coupling, so its gap with that may be too wide."]}, "run_times": {"this_property": ["Our DFT code, r²SCAN+rVV10 single point with density of states, 2 runs (40 atoms, 63 k-points, 208-point k-mesh for the density of states): 3.6 to 3.8 min each on 16 vCPUs (AMD EPYC).", "Of these, the runs added for the analysis of the shells (methods run: r²SCAN+rVV10) used 57 vCPU-minutes.", "Of these, the runs added for the analysis of the band edges (methods run: r²SCAN+rVV10) used 60 vCPU-minutes.", "A calculation may also rest on runs that weren't added for it."]}}